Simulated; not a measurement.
{"formula": "K4RaCl6", "space_group": "Cmcm", "property": "relaxed structure and formation energy", "method": {"name": "r²SCAN+rVV10", "program": "dft", "known_error": "On compounds with a large volume per atom in our tests, it missed measured formation enthalpies by 0.06 eV per atom and volumes by 1.7% on average."}, "notes": ["A learned potential took the relaxation's first steps, and DFT finished it. No distortion of lower symmetry was looked for, except any that an order of spins or orbitals brings, so the crystal may be unstable against one.", "The values with spin–orbit coupling rest on a further run, with no atom moved. All the others leave it out.", "The hull is built from a list of measured and predicted phases of these elements, in the same method. Most of those were relaxed by a learned potential and then loosely by DFT, which in a few left the potential's cell as it was.", "A label such as K1 counts that element's sites, in the structure's order.", "The formation energy is relative to bcc K, bcc Ra and Cl₂ molecules.", "Our list of phases has no other structure of this formula, so none was compared.", "Nearly all the compounds of Ra from which the hull is built are copies of like elements' compounds, so a missing competing phase is likelier than usual.", "Radium has no stable isotope, so this crystal is radioactive.", "The gap of a halide in r²SCAN+rVV10 is typically 25 to 35% too narrow, by our tests."], "values": {"formation_energy_eV_per_atom": -2.44, "energy_above_hull_meV_per_atom": 34, "cohesive_energy_eV_per_atom": 3.64, "band_gap_eV": 5.59, "gap_is_direct": true, "least_direct_gap_eV": 5.59, "density_g_per_cm3": 2.86, "volume_Å3_per_atom": 31.42, "magnetic_order": "none", "formation_energy_with_spin_orbit_eV_per_atom": -2.439, "band_gap_with_spin_orbit_eV": 5.57, "least_direct_gap_with_spin_orbit_eV": 5.57, "dimensions_of_bonding": 3, "is_polar": false, "nearest_neighbours_Å": {"K–Cl": 2.97, "Ra–Cl": 3.11}, "neighbours": {"K1 and K2": "6 Cl at 2.97 to 3.19 Å [KCl₆ octahedron, angles 84 to 96°]", "Ra": "8 Cl (2 at 3.11, 4 at 3.25 and 2 at 3.68 Å)", "Cl1": "6 K (2 at 3.07 and 4 at 3.13 Å)", "Cl2": "2 K at 2.97 Å and 2 Ra at 3.11 Å", "Cl3": "5 K (2 at 3.10, 2 at 3.12 and 1 at 3.19 Å) and 1 Ra at 3.68 Å", "Cl4": "3 K (1 at 3.03 and 2 at 3.15 Å) and 2 Ra at 3.25 Å"}, "lowest_mixture_of_other_formulas": [{"formula": "KCl", "space_group": "Fm-3m", "share_of_atoms": 0.727, "formation_energy_eV_per_atom": -2.288, "structure_is_from": "the Materials Project"}, {"formula": "RaCl2", "space_group": "Pnma", "share_of_atoms": 0.273, "formation_energy_eV_per_atom": -2.971, "structure_is_by_analogy": true}], "energy_above_that_mixture_meV_per_atom": 34}, "structure": {"cell": {"a": 4.427, "b": 14.465, "c": 21.592}, "sites": [["K", "8f", 0, 0.09, 0.1287], ["K", "8f", 0, 0.3592, 0.0393], ["Ra", "4c", 0, 0.8381, 0.25], ["Cl", "4a", 0, 0, 0], ["Cl", "4c", 0, 0.1869, 0.25], ["Cl", "8f", 0, 0.2664, 0.5948], ["Cl", "8f", 0, 0.446, 0.167]], "relaxed_in": "r²SCAN+rVV10", "before_relaxation": {"source": "a guess, made by putting other elements into another crystal's structure, with its cell estimated from like compounds, by learned potentials and a fit to DFT's volumes", "space_group": "Cmcm", "cell": {"a": 4.394, "b": 14.8, "c": 21.801}, "sites": [["K", "8f", 0, 0.0922, 0.1269], ["K", "8f", 0, 0.3595, 0.0394], ["Ra", "4c", 0, 0.8402, 0.25], ["Cl", "4a", 0, 0, 0], ["Cl", "4c", 0, 0.1894, 0.25], ["Cl", "8f", 0, 0.2674, 0.5924], ["Cl", "8f", 0, 0.4462, 0.167]]}}, "notes_on_the_results": {"notes": ["Through its 8 Cl, Ra shares faces with 2 Ra. That count leaves out K.", "The relaxed crystal is itself among the listed phases, one built by analogy with a form of K₄BaCl₆.", "No moments survive from a start with parallel spins.", "The band gap is direct, at Γ."]}, "run_times": {"relaxation_and_ground_state": ["The learned potential PET-MAD, first guess at the structure, which DFT may not use (22 atoms): 20 s on 4 vCPUs (Intel Xeon).", "r²SCAN+rVV10 single point, 2 runs (22 atoms): 48 s (12 k-points) and 2.4 min (15 k-points, spin-polarised) on 4 vCPUs (Intel Xeon).", "r²SCAN+rVV10 single point (22 atoms, 54 k-points): 38 s on 16 vCPUs (Intel Xeon).", "r²SCAN+rVV10 relaxation (22 atoms, 15 k-points, 6 steps): 39 s on 16 vCPUs (AMD EPYC).", "r²SCAN+rVV10 single point with band energies (22 atoms, 20 k-points, bands at 43 k-points): 17 s on 16 vCPUs (AMD EPYC).", "r²SCAN+rVV10 single point with band energies (22 atoms, 20 k-points, bands at 4 k-points): 59 s on 4 vCPUs (Intel Xeon).", "r²SCAN+rVV10+SOC single point with band energies (22 atoms, 12 k-points, bands at 10 k-points): 2.9 min on 16 vCPUs (Intel Xeon).", "Together these used 90 vCPU-minutes."]}}